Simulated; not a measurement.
{"formula": "GaAlAs2", "space_group": "R3m", "property": "refractive index and optical absorption", "method": {"name": "r²SCAN by independent particles, moved to HSE06's gap, without excitons, local fields, phonons or spin–orbit coupling", "program": "dft", "known_error": "In our tests on 54 crystals with direct gaps over 1.2 eV, it missed the refractive index measured below the gap by 3% on average, while Abbe numbers were about a quarter too high, and absorption near the edge was often only half the measured."}, "notes": ["The onsets share the error of HSE06's gap. In our tests on 150 semiconductors to which it gave 1 to 4 eV, HSE06 missed the measured gap by 0.3 eV on average, and was up to about 1 eV too narrow in ionic ones.", "The remaining notes are on the crystal's structure and ground state.", "The gap in r²SCAN is typically 20 to 30% too narrow, by our tests."], "caution": "Some of these results are doubtful; see the notes after them.", "structure": {"cell": {"a": 4.012, "c": 19.652}, "sites": [["Ga", "3a", 0, 0, 0], ["Al", "3a", 0, 0, 0.4995], ["As", "3a", 0, 0, 0.125], ["As", "3a", 0, 0, 0.6247]], "relaxed_in": "r²SCAN", "starting_structure": "a calculated one from the Materials Project"}, "values": {"refractive_index_at_long_wavelengths": 3.03, "electronic_permittivity": 9.21, "refractive_index_at_589_nm": 3.41, "refractive_index_at_589_nm_by_polarisation": {"across c": 3.42, "along c": 3.39}, "birefringence_at_long_wavelengths": 0.01, "birefringence_at_589_nm": 0.031, "abbe_number": null, "onset_of_direct_absorption_at_1_per_μm_eV": 1.78, "onset_above_band_gap_eV": 0.06, "onset_of_direct_absorption_at_10_per_μm_eV": 3.02, "direct_absorption_at_589_nm_per_μm": 2.7, "efficiency_of_an_ideal_solar_cell_0.5_μm_thick_by_direct_absorption_percent": 25.4}, "ground_state": {"method": "r²SCAN", "program": "dft", "energy_above_hull_meV_per_atom": 3, "magnetic_order": "none"}, "notes_on_the_results": {"notes": ["Every transition is moved up by 0.38 eV, which makes the least direct gap 1.72 eV, as in HSE06. That is also its band gap.", "The transition across r²SCAN's least direct gap, at Γ, is allowed: its Kane energy 2|p|²/m is 12.07 eV, as a mean over polarisations (13 across c and 10 along c). That is summed over the 3 transitions within about 0.03 eV of the lowest.", "The polarisations' onsets lie close together: their spread, from where one reaches 1 per μm to where all do, is 0.08 eV.", "Up to 9 eV, the mean ε₂, smoothed, has peaks of 30 at 4.9 eV and 13 at 6.4 eV.", "Light of 589 nm lies above the direct gap, so the index there is the real part of a complex one, which we haven't tested and which can change fast with the wavelength. The mean index rises by 0.2221 from 656 to 486 nm, for an Abbe number of 10.9, which doesn't count, since the crystal absorbs at or near those wavelengths.", "Sunlight (AM1.5G) offers 22.0 mA/cm² above the band gap of 1.72 eV, of which a film 500 nm thick on a mirror, with no reflection at its front, absorbs 19.5. With only the radiative loss of a perfect absorber with that gap, a film's efficiency would be 25.4%.", "Spin–orbit coupling, which is left out, narrows the least direct gap by 0.12 eV, and may move the onsets by as much."]}, "run_times": {"this_property": ["HSE06 single point with band energies (4 atoms, 196 k-points, bands at 1 k-point): 49 s on 16 vCPUs (Intel Xeon).", "r²SCAN single point with independent-particle optics, 2 runs (4 atoms, 196 k-points): 4 s (1 k-point for the optics, 7 empty bands) and 40 s (18 empty bands) on 4 vCPUs (Intel Xeon 6975P-C).", "Together these used 16 vCPU-minutes."]}}